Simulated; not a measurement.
{"formula": "Na3MnIn3Br8", "space_group": "R-3m", "property": "relaxed structure and formation energy", "method": {"name": "r²SCAN+U+rVV10 (U = 1.7 eV on Mn)", "program": "dft", "known_error": "On oxides and halides with a U in our tests, it missed measured formation enthalpies by 0.03 eV per atom and volumes by 2% on average. Its competing phases and elements may have used any of our builds. Put on one zero, their energies agreed within 0.13 meV per atom in nine of ten, but about one magnetic run in fifty ended in another state."}, "notes": ["A learned potential took the relaxation's first steps, and DFT finished it. No distortion of lower symmetry was looked for, except any that an order of spins or orbitals brings, so the crystal may be unstable against one.", "The hull is built from a list of measured and predicted phases of these elements, in the same method. Most of those were relaxed by a learned potential and then loosely by DFT, which in a few left the potential's cell as it was.", "The energies of the metals with a U, and of O₂, F₂ and Cl₂, each have a shift that is fitted to measured formation enthalpies.", "A label such as Br1 counts that element's sites, in the structure's order.", "The formation energy is relative to bcc Na, Mn's fitted energy, fcc In and solid Br₂.", "Our list of phases has no other structure of this formula, so none was compared.", "Its gap is called direct or indirect in the zone of the magnetic cell, which is twice as large as the crystal's primitive cell and folds its bands.", "In our tests on five chlorides and bromides, the gap in r²SCAN with a U was up to 1.5 eV too narrow.", "r²SCAN+U+rVV10 can choose the wrong magnetic order, or give one to a crystal that really has none."], "caution": "Some of these results are doubtful; see the notes after them.", "values": {"formation_energy_eV_per_atom": -1.219, "energy_above_hull_meV_per_atom": 50, "band_gap_eV": 2.4, "gap_is_direct": false, "least_direct_gap_eV": 2.67, "density_g_per_cm3": 3.93, "volume_Å3_per_atom": 31.2, "magnetic_order": "antiferromagnetic", "kind_of_order_is_decided_in_this_method": false, "net_moment_μB_per_formula_unit": 0.0, "dimensions_of_bonding": 3, "is_polar": false, "nearest_neighbours_Å": {"Mn–Br": 2.73, "Na–Br": 2.93, "In–Br": 3.27}, "neighbours": {"Na": "6 Br (2 at 2.93 and 4 at 2.95 Å) [NaBr₆ octahedron, angles 81 to 99°]", "Mn": "6 Br at 2.73 Å [MnBr₆ octahedron]", "In": "6 Br (2 at 3.27 and 4 at 3.28 Å) [InBr₆ octahedron, angles 73 to 107°]", "Br1": "3 Na at 2.93 Å and 3 In at 3.27 Å", "Br2": "1 Mn at 2.73 Å, 2 Na at 2.95 Å and 2 In at 3.28 Å"}, "lowest_mixture_of_other_formulas": [{"formula": "NaBr", "space_group": "Fm-3m", "share_of_atoms": 0.4, "formation_energy_eV_per_atom": -1.8, "structure_is_from": "the Materials Project"}, {"formula": "MnInBr3", "space_group": "Pnma", "share_of_atoms": 0.333, "formation_energy_eV_per_atom": -1.054, "structure_is_from": "the Materials Project"}, {"formula": "InBr", "space_group": "Cmcm", "share_of_atoms": 0.267, "formation_energy_eV_per_atom": -0.741, "structure_is_from": "the Materials Project"}], "energy_above_that_mixture_meV_per_atom": 50}, "structure": {"cell": {"a": 8.38, "c": 23.09}, "sites": [["Na", "9d", 0.5, 0, 0.5], ["Mn", "3b", 0, 0, 0.5], ["In", "9e", 0.5, 0, 0], ["Br", "6c", 0, 0, 0.2379], ["Br", "18h", 0.1547, 0.8453, 0.5672]], "relaxed_in": "r²SCAN+U+rVV10 (U = 1.7 eV on Mn)", "before_relaxation": {"source": "a calculated one from the Alexandria database", "space_group": "R-3m", "cell": {"a": 8.646, "c": 23.111}, "sites": [["Na", "9d", 0.5, 0, 0.5], ["Mn", "3b", 0, 0, 0.5], ["In", "9e", 0.5, 0, 0], ["Br", "6c", 0, 0, 0.2385], ["Br", "18h", 0.1508, 0.8492, 0.5668]]}}, "notes_on_the_results": {"notes": ["Through its 6 Br, Na shares edges with 4 Na, 2 Mn and 4 In, and corners with 6 In. Through its 6 Br, Mn shares edges with 6 Na and 6 In. Through its 6 Br, In shares edges with 4 Na, 2 Mn and 4 In, and corners with 6 Na.", "The magnetic order is undecided, since the lowest states are too close to rank with confidence. The spins lie 8.4 Å or more apart and hardly couple, so they would be paramagnetic at all but the lowest temperatures.", "Occupations of the d shells' natural orbitals, out of 1 for each spin, with U = 1.7 eV on Mn: Mn, majority 1.00 × 5 and minority 0.09 × 2, 0.02 × 3."]}, "run_times": {"relaxation_and_ground_state": ["The learned potential PET-OMat, first guess at the structure, which DFT may not use (15 atoms): 11 s on 4 vCPUs (AMD EPYC).", "r²SCAN+U+rVV10 single point, 4 runs (15 atoms, spin-polarised): from 10 s (25 k-points) to 17 s (36 k-points, light settings) on 4 vCPUs (Intel Xeon), summing to 57 s.", "r²SCAN+U+rVV10 single point, 3 runs (30 atoms, spin-polarised, light settings): from 8 s (16 k-points) to 12 s (18 k-points) on 16 vCPUs, summing to 29 s.", "r²SCAN+U+rVV10 relaxation, 3 runs (spin-polarised): from 11 s (15 atoms, 25 k-points, 5 steps) to 40 s (30 atoms, 54 k-points, 2 steps) on 16 vCPUs (Intel Xeon), summing to 63 s.", "r²SCAN+U+rVV10 single point with band energies, 3 runs (30 atoms, 54 k-points, spin-polarised): from 28 s (bands at 10 k-points) to 63 s (bands at 50 k-points) on 16 vCPUs, summing to 2.3 min.", "Together these used 66 vCPU-minutes."]}}